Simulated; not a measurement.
{"formula": "Na3Sr(O2)4", "space_group": "Fmmm", "property": "optical response and colour of a metal", "method": {"name": "r²SCAN", "program": "dft", "known_error": "In our tests on 21 metals, its reflectance near 633 nm missed the measured one by 4 percentage points in the median, but by 19 to 28 in copper, TiN and AuAl₂, and in an earlier test by 38 in VN."}, "notes": ["The spectrum is that of independent particles, without local fields or spin–orbit coupling. The free electrons' damping isn't calculated, but taken as 0.1 eV. The transitions between bands are smeared by 0.1 eV, and their lifetimes, which would smooth peaks and dips, are left out.", "A reflectance is a flat surface's at normal incidence, and the colour is that of its mirror reflection in daylight. They and ε are means over polarisations. The film is free-standing and has that mean ε, and the sunlight is AM1.5G. The sphere is far smaller than the wavelength, and a value for a range is a mean over photon energy. The dip is the lowest clear local minimum from 390 to 750 nm, and its place is only rough.", "These are the figures of the magnetic order that is given, and can change much with that order. The plasma energy and colour can be far off if the moments are false.", "The lowest plasmon is taken as the first energy at which ε₁ rises through zero with an ε₂ under 2, or under 5 if that zero is sharp. The strongest peak of energy loss can lie far higher.", "The remaining notes are on the crystal's structure and ground state.", "r²SCAN can give a metal moments that are too large, or that the real one lacks, and can choose the wrong order."], "caution": "The crystal's structure or ground state is in some doubt; see the notes after the results.", "structure": {"cell": {"a": 7.977, "b": 8.421, "c": 9.552}, "sites": [["Na", "4a", 0, 0, 0], ["Na", "8f", 0.25, 0.25, 0.25], ["Sr", "4b", 0, 0, 0.5], ["O", "16m", 0, 0.081, 0.2454], ["O", "16o", 0.2401, 0.1687, 0]], "relaxed_in": "r²SCAN", "starting_structure": "a calculated one from the Alexandria database"}, "values": {"unscreened_plasma_energy_of_free_electrons_eV": 1.64, "least_unscreened_plasma_energy_over_polarisations_eV": 1.04, "polarisation_of_plasmon_and_onset": "along b", "lowest_plasmon_eV": 1.6, "interband_onset_eV": null, "width_of_clear_window_above_plasmon_eV": 3.25, "reflectance_percent": {"450 nm": 2, "550 nm": 1, "633 nm": 1, "650 nm": 1}, "permittivity_at_633_nm": {"ε1": 0.89, "ε2": 0.04}, "dip_in_reflectance": {"wavelength_nm": 600, "reflectance_percent": 0}, "interband_ε2": {"0.5 eV": 9.7, "0.75 eV": 3.2, "1 eV": 1.1, "1.25 eV": 0.14, "1.5 eV": 0.01, "2 eV": 0.0, "3 eV": 0.0, "5 eV": 1.2}, "colour_CIELAB": {"L*": 7, "a*": 5, "b*": -15, "C*": 15}, "sunlight_absorbed_by_an_opaque_piece_percent": 63, "daylight_through_a_10_nm_film_percent": 100, "width_of_hyperbolic_range_eV": 0.18, "absorption_of_a_small_sphere_in_water_um2_per_um3": {"400 to 700 nm": 0.23, "700 to 1350 nm": 26}, "mean_interband_ε2_from_800_to_2500_nm": 2.1}, "ground_state": {"method": "r²SCAN", "program": "dft", "energy_above_hull_meV_per_atom": 46, "magnetic_order": "ferromagnetic"}, "notes_on_the_results": {"notes": ["The free electrons' plasma energy is 1.64 eV (1.6 along a, 2.1 along b and 1.0 along c). The plasmon is given for light polarised along b, where the crystal conducts best. With the transitions between bands, the lowest plasmon lies at 1.60 eV, where that polarisation's ε₁ rises through zero and ε₂, with the free electrons' part, is 0.11. By axis, the lowest plasmons are: 1.69 eV along a, 1.60 eV along b and 1.47 eV along c.", "Up to 8 eV, the mean ε₂ of the transitions between bands has local peaks of 1.6 at 5.2 eV and 0.44 at 7.1 eV. For light polarised along b, the ε₂ of the transitions between bands is already over 1 at 0.3 eV, the lowest energy that is looked at, so no onset is given. But it falls under 1 higher up. Counting only energies below 5 eV, it stays there longest from 0.88 eV, and that stretch ends at 4.85 eV. It stays under 1 from the plasmon up to 4.85 eV, which is a clear window of 3.25 eV.", "Between 0.5 and 5 eV, a small sphere of it in water absorbs with its most prominent peak at 1.12 eV, where its cross-section for each volume is 111 μm² per μm³ and ε is −3.5 + 0.53i for the polarisation that absorbs most. The sphere's plasmon needs ε₁ near −3.5 and a small ε₂.", "From 1.49 eV to 1.67 eV the crystal is hyperbolic: ε₁ is negative for one polarisation and positive for another, and in both larger in size than ε₂. The loss matters least at 1.55 eV, where ε is −0.47 + 0.07i along a, −0.21 + 0.12i along b and 0.26 + 0.04i along c. Its lower end is set by the positive ε₁, and just beyond it ε is 0.05 + 0.06i along c. Its upper end is set by the negative ε₁, and just beyond it ε is −0.04 + 0.05i along a.", "The remaining notes are on the crystal's structure and ground state.", "The crystal's O₂ or O₃ groups have unpaired electrons, which r²SCAN spreads into a band. The superoxides of K, Rb and Cs are really insulators (Kováčik et al., 2012, arXiv:1206.1423), and this crystal may well be one too."]}, "run_times": {"this_property": ["r²SCAN single point with independent-particle optics (12 atoms, 600 k-points, 100 bands, k·p interpolation between the k-points, spin-polarised): 81 s on 16 vCPUs (Intel Xeon)."]}}